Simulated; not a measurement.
{"step": "Ru(CH2CHCHCH2)(PhEt)* → Ru(CH2CHCHCH)(PhEt)* + H*", "covered_by": "H*, 16 in the cell, or 10.1 a nm²", "abbreviations": {"PhEt": "ethylbenzene, C8H10"}, "face": "Ru(0001)", "about": "Part of a network of reactions for the thermal atomic layer deposition of Ru on itself. The slab was cut from the crystal at rev-vdW-DF2's lattice (a = 2.711, c = 4.276 Å), and is 6.4 Å thick, with its lowest 50% of atoms held. In rev-vdW-DF2's tests of this slab with Cl, CO and an adatom, a finer k-mesh than the energies' moved an energy of adsorption by up to 0.01 eV (0.5%), a wider cell (where the site was the same) by 0.01 eV (0.6%), and more held layers by 0.07 eV (3.3%), where the percentages are of those energies' mean size.", "method": "Plane-wave PAW DFT in our DFT code. rev-vdW-DF2 made the structures and vibrations, from starts that learned potentials proposed, and r²SCAN+rVV10, optB88-vdW and RPBE are single points on those structures. optB88-vdW is close kin to rev-vdW-DF2, so their agreement shows little. RPBE has no dispersion, so it binds large fragments too weakly, to the slab and to each other. A star marks what is adsorbed. Energies are electronic, with no zero-point energy unless they say so. PET-MAD ran with D3 dispersion. The slab is Ru100, with its lowest 50 atoms held, in a cell of 1.59 nm² by 25 Å, with a dipole correction. Its k-mesh is 2×2 shifted for structures and 3×3 shifted for energies, which are extrapolated from a Gaussian smearing of 0.2 eV. Each energy had a search for lower electronic states. rev-vdW-DF2's also tested for a magnet, and the other methods have spin only where it found one. In a bond or a structure the slab's atoms are marked (s) and the layer's (l), and z is from the slab's highest atom under the layer alone. Atoms count as bonded within 1.22 times the sum of their covalent radii plus 0.1 Å, and hollows of different stacking aren't told apart. Wavenumbers are with the slab held still, so by the reduced mass the stretch of a bond to one of its atoms is too low, by up to about half where that atom is much the lighter. The layer is held still too, so the stretch of a heavy atom's bond to one of its light atoms can be several times too low. The layer's copies are spectators, and whatever the equation names is added to them. Every structure has that same count, which stay whole on the slab but are arranged anew, and its energy is taken against the layer alone, as its own search arranged it, which needn't be the lowest way. What is added can squeeze the spectators into the rest of a small cell, which can cost more than on a wide face at this coverage. Only a metal atom that is added, bare or in a complex, may bond to spectators, and not if one of its ligands is their like. Any other bond to one counts as another species, and so as another step. Whether such a layer would form, or last at a process's temperature, isn't tested here. Each reactant and product is at its lowest found, in a cell of its own with the whole layer. But Ru(CH2CHCHCH2)(PhEt)* was sought by landing the free molecule, so a lower form may lie behind a barrier. A path may pass through such a form, and the values still count from the given one.", "the_layer_alone_in_rev-vdW-DF2": {"copies_by_their_bonds": {"H to 3 Ru": 16}}, "search": "The learned potential PET-MAD began 18 scans and 40 guesses with the bonds half made, tried tops in 64 further arrangements of the spectators, and refined the lowest. A further search put DFT's top on the clean face among the spectators. Another search began from a low pose of Ru(CH2CHCHCH2)(PhEt)* that DFT had relaxed. DFT tried only the lowest few paths, and a lower one may exist. Moves between sites, of the spectators too, are taken to be faster than the step.", "known_errors": ["Against 15 barriers of small molecules on Ru, Rh, Ir and NiAl, derived from measurements (three are those of functionals that match molecular beams, one of them RPBE), the mean absolute error was 0.41 eV (46% of the mean size) in rev-vdW-DF2, 0.50 (55%) in r²SCAN+rVV10, 0.35 (39%) in optB88-vdW and 0.16 (18%) in RPBE. On average rev-vdW-DF2 put the 7 from the gas 0.56 eV (77%) too low, the 5 splittings on the surface 0.29 eV (31%) too low and the 3 recombinations 0.28 eV (22%) too high. In rev-vdW-DF2, 29 differences between them of over 0.2 eV (0.87 on average) were 58% off, and 86% had the right sign. So rev-vdW-DF2 missed our pass mark (0.2 eV and 25%, with differences under 50% off and 85% right in sign). RPBE met it. Trends between faces are barely tested. No measured case had a halogen, a precursor or a large ligand, or was on Mo or a silicide.", "In all 26 whole reactions that were checked against tabulated enthalpies (of metal halides, carbonyls and RuO₄), all four methods put the way from the gaseous precursor to the film too far uphill, by a mean 1.6 to 1.9 eV a molecule (47% to 57% of the mean size). Their spread doesn't show this error, and how it's shared among the steps is unknown.", "That check is of clean faces. Among spectators only two values were checked, water's binding among O on Ru and CO's barrier to burning among O on Rh (with 0.44 of a layer, against the measured 0.5), and the mean absolute error was 0.18 eV (20% of the mean size) in rev-vdW-DF2, 0.33 (37%) in r²SCAN+rVV10, 0.18 (21%) in optB88-vdW and 0.27 (30%) in RPBE. These are too few for a pass.", "A lower arrangement may exist. A fragment that is no step's reactant has seldom had such a start.", "Of 161 random states and tops on covered faces, a search twice as long from another seed found one lower by over 0.1 eV for 29 (18%), by 1.12 eV at most, and only a higher one for 25. It found one for 1 of the 2 that had none.", "In 14 random cases with no spin in the narrower cells, VASP's r²SCAN+rVV10 gave the saddles' heights over their two ends within 0.008 eV of this program's on average (1.0% of their mean size), and 0.04 eV at worst."], "outcome": "The top is a saddle that was converged on DFT's forces, with a negative curvature along its mode. DFT relaxations from its two sides gave the structures before and after it. Those could stop at 0.05 eV/Å, so either may be a shelf and no true minimum.", "top_above_the_reactants_eV": {"covered": {"rev-vdW-DF2": 0.63, "r²SCAN+rVV10": 0.66, "optB88-vdW": 0.74, "RPBE": 0.84, "range": "0.21 eV, 29% of their mean size (0.11 eV without RPBE)"}, "clean": {"rev-vdW-DF2": 0.45, "r²SCAN+rVV10": 0.45, "optB88-vdW": 0.56, "RPBE": 0.59}}, "top_above_the_free_molecule_eV": {"covered": {"rev-vdW-DF2": -2.2, "r²SCAN+rVV10": -2.63, "optB88-vdW": -2.01, "RPBE": 0.86, "range": "3.49 eV, 181% of their mean size (0.62 eV without RPBE)", "signs": "differ, but only by RPBE's"}, "clean": {"rev-vdW-DF2": -3.07, "r²SCAN+rVV10": -3.56, "optB88-vdW": -2.86, "RPBE": -0.15}}, "rise_of_the_top_from_the_clean_face_eV": {"rev-vdW-DF2": 0.86, "r²SCAN+rVV10": 0.93, "optB88-vdW": 0.85, "RPBE": 1.01, "range": "0.16 eV, 18% of their mean size (0.08 eV without RPBE)", "signs": "agree"}, "entrance": "PET-MAD pressed the molecule through the layer onto the slab and lifted it off in several ways, and DFT relaxed only the highest point of the lowest one or two, with the height of its centre held and springs that keep its bonds from stretching far, which can raise it. A point whose layer then moved by over 0.8 Å is passed over, so the easiest way in may be lower. It lay 2.6 Å from the slab, and at -0.75 eV against the free molecule in rev-vdW-DF2. So no clear barrier over the gas was seen, but the potential may hide one further in.", "rates": {"about": "By transition-state theory, at kT/h over the highest in free energy of the top and the two sides, with no tunnelling, diffusion or count of equivalent paths. Where two fragments meet, a constant is per site, and is to be multiplied by both coverages. The adsorbate's atoms vibrate harmonically on a rigid slab, with imaginary modes and those under 50 cm⁻¹ raised to that, which understates the entropy of what is loosely bound. They leave out the layer's own vibrations and the entropy of its arrangements. The products apart have no energy here, so no rise to them is counted.", "°C": [200, 300, 400], "forward": {"rev-vdW-DF2_zero_point_change_to_the_top_eV": -0.14, "rev-vdW-DF2_prefactor_over_the_top_at_300_°C_per_s": "1.1e+12", "log10_rate_constant_per_s": {"rev-vdW-DF2": [6.8, 7.8, 8.4], "r²SCAN+rVV10": [6.5, 7.5, 8.2], "optB88-vdW": [5.6, 6.8, 7.6], "RPBE": [4.6, 5.9, 6.9], "range": [2.2, 1.9, 1.5], "range_without_RPBE": [1.2, 1.0, 0.8]}}, "from_the_gas": {"about": "Of an ideal gas that is trapped at every collision, and then either leaves or takes this step, on 15 sites a nm². It assumes a free way to where the path begins, which may be a ready hole in the layer, so the real chance may be orders of magnitude lower.", "collisions_per_site_and_s_at_10_Pa": [5000.0, 4500.0, 4200.0], "log10_chance_per_collision_if_the_way_in_is_free": {"rev-vdW-DF2": [0.0, 0.0, 0.0], "r²SCAN+rVV10": [0.0, 0.0, 0.0], "optB88-vdW": [0.0, 0.0, 0.0], "RPBE": [-14.1, -12.7, -11.7], "range": [14.1, 12.7, 11.7], "range_without_RPBE": [0.0, 0.0, 0.0]}}}, "in_rev-vdW-DF2": {"apart": {"Ru(CH2CHCHCH2)(PhEt)*": "Ru to 3 Ru; C to 1 Ru (×6)", "H*": "H to 3 Ru"}, "along_the_path": {"before": {"eV_against_the_top_on_the_structures_mesh": -0.43, "parting_C9–H11_Å": 1.11, "bonded": "Ru to 3 Ru; C to 1 Ru (×6); Ru to a spectator's H"}, "top": {"eV_against_the_top_on_the_structures_mesh": 0.0, "parting_C9–H11_Å": 1.55, "bonded": "Ru to 3 Ru; C to 1 Ru (×7); H to 1 Ru; Ru to a spectator's H"}, "after": {"eV_against_the_top_on_the_structures_mesh": -0.57, "parting_C9–H11_Å": 2.67, "bonded": "Ru to 3 Ru; C to 2 Ru; H to 3 Ru; C to 1 Ru (×6); Ru to a spectator's H"}}, "at_the_top": {"bonds_to_the_slab_Å": {"Ru1–Ru(s)": [2.59, 2.65, 2.75], "C9–Ru(s)": [2.13], "H11–Ru(s)": [1.66], "C19–Ru(s)": [2.27], "C20–Ru(s)": [2.26], "C22–Ru(s)": [2.15], "C24–Ru(s)": [2.27], "C26–Ru(s)": [2.26], "C28–Ru(s)": [2.31]}, "own_bonds_Å": {"Ru1–C2": 2.19, "Ru1–C5": 2.17, "C2–C5": 1.43, "Ru1–C7": 2.15, "C5–C7": 1.43, "Ru1–C9": 2.29, "C7–C9": 1.44, "C12–C16": 1.54, "C16–C19": 1.51, "C19–C20": 1.43, "Ru1–C22": 2.37, "C20–C22": 1.48, "Ru1–H23": 1.83, "C22–H23": 1.18, "C22–C24": 1.48, "C24–C26": 1.42, "C19–C28": 1.46, "C26–C28": 1.46}, "bader_charge_e": -0.39, "bader_charges_e": {"Ru1": 0.47, "C2": -0.14, "C5": -0.09, "C7": -0.07, "C9": -0.28, "C12": 0.03, "C16": 0.05, "C19": -0.08, "C20": -0.12, "C22": -0.17, "C24": -0.1, "C26": -0.1, "C28": -0.1}, "work_function_eV": {"the_layer_alone": 5.28, "with_it": 4.15}, "wavenumbers_cm-1": "801i 66 72 89 97 133 152 156 165 178 192 201 212 219 302 331 337 367 379 387 402 427 459 461 483 527 552 563 638 672 715 719 777 788 816 834 843 857 884 890 909 915 918 943 954 980 990 1026 1033 1048 1115 1130 1140 1168 1185 1219 1230 1272 1284 1333 1349 1353 1359 1369 1394 1395 1413 1442 1448 1451 1455 1828 2156 2904 2940 2944 2953 3005 3012 3013 3015 3021 3044 3057 3061 3075 3093", "to_the_nearest_spectators_Å": ["Ru1–H(l) 1.72", "H25–H(l) 2.39", "H21–H(l) 2.42"], "structure_Å": "Ru1 0.00 0.00 2.15; C2 -0.99 0.80 3.93; H3 -1.95 1.21 3.60; H4 -0.44 1.44 4.61; C5 -0.81 -0.62 4.06; H6 -0.14 -1.04 4.81; C7 -1.31 -1.46 3.03; H8 -1.03 -2.52 3.00; C9 -2.11 -0.87 1.98; H10 -2.79 -0.08 2.32; H11 -3.09 -2.00 1.57; C12 5.58 0.45 4.49; H13 4.63 0.02 4.82; H14 5.61 1.50 4.79; H15 6.40 -0.08 5.01; C16 5.75 0.30 2.97; H17 5.74 -0.76 2.69; H18 6.74 0.70 2.66; C19 4.64 1.03 2.23; C20 3.38 0.37 2.10; H21 3.34 -0.67 2.43; C22 2.10 1.09 2.08; H23 1.47 0.70 2.99; C24 2.20 2.56 2.13; H25 1.32 3.11 2.46; C26 3.46 3.22 2.18; H27 3.49 4.27 2.50; C28 4.71 2.49 2.16; H29 5.54 2.95 2.72; Ru(s) 1.47 0.69 0.06; Ru(s) 0.19 -1.63 -0.06; Ru(s) -1.18 0.67 -0.07; Ru(s) -2.55 -1.61 0.04; Ru(s) 4.25 0.65 0.03; Ru(s) 2.82 3.09 0.02; Ru(s) 5.51 3.02 0.07; H(l) 0.84 -1.44 1.73; H(l) 0.17 4.65 1.03; H(l) 4.23 -2.43 1.02"}}, "doubts": ["Some of these results are doubtful; see the notes after them."], "notes_on_the_results": {"doubts": ["Ru(CH2CHCHCH2)(PhEt)* has a ring that lies on the surface, and holds its Ru by only one carbon, so it's well on the way to splitting.", "Ru(CH2CHCHCH2)(PhEt)* on the clean face is 0.16 eV higher in rev-vdW-DF2 in the lowest pose found with no bond past the usual limit."]}, "run_times": ["a search for a fragment's layers with the learned potential PET-MAD (138 atoms): 2,236 s on 16 vCPUs (AMD EPYC).", "anneals by molecular dynamics, and relaxations with a learned potential, and not DFT (116 atoms): 110 s on one shared H100.", "relaxations with a learned potential, and not DFT (116 atoms): 1 s on one shared H100.", "rev-vdW-DF2 relaxation of a slab in our DFT code, 5 runs (116 atoms): 65 to 236 s each on 16 vCPUs (AMD EPYC, Intel Xeon).", "rev-vdW-DF2 single point on a slab in our DFT code, with a search for lower electronic states, 3 runs (116 atoms): 39 to 776 s each on 16 vCPUs (AMD EPYC).", "a search for a fragment's poses with the learned potential PET-MAD (129 atoms): 1,349 s on 16 vCPUs (AMD EPYC).", "a search for a step's saddles with the learned potential PET-MAD, 4 runs (129 to 145 atoms): 620 to 2,415 s each on 16 vCPUs (AMD EPYC, Intel Xeon).", "a search for a fragment's poses among spectators with the learned potential PET-MAD (145 atoms): 1,815 s on 16 vCPUs (Intel Xeon).", "rev-vdW-DF2 search for a saddle and its ends in our DFT code, with the learned potential PET-MAD choosing the steps, 4 runs (145 atoms): 1,604 to 3,847 s each on 16 vCPUs (AMD EPYC, Intel Xeon).", "r²SCAN+rVV10 single point on a slab in our DFT code, with a search for lower electronic states, 2 runs (116 to 145 atoms): 365 to 1,062 s each on 16 vCPUs (AMD EPYC, Intel Xeon).", "optB88-vdW single point on a slab in our DFT code, with a search for lower electronic states, 2 runs (116 to 145 atoms): 90 to 151 s each on 16 vCPUs (AMD EPYC).", "RPBE single point on a slab in our DFT code, with a search for lower electronic states, 2 runs (116 to 145 atoms): 61 to 233 s each on 16 vCPUs (AMD EPYC, Intel Xeon).", "a run of our DFT code that needed more memory (145 atoms): 1,152 s on 16 vCPUs (Intel Xeon).", "rev-vdW-DF2 single point on a slab in our DFT code, with a search for lower electronic states (145 atoms): 339 s on 32 vCPUs (AMD EPYC).", "rev-vdW-DF2 force constants of an adsorbate by finite differences in our DFT code, 5 runs (145 atoms): 1,360 to 4,239 s each on 16 vCPUs (AMD EPYC, Intel Xeon)."]}